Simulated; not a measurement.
{"formula": "SnNb2O6", "space_group": "C2/c", "property": "vacancy", "of": {"defect": "Sn vacancy", "charge": 0}, "method": {"name": "r²SCAN supercell, relaxed in a fixed cell", "program": "dft", "known_error": "In 25 pure metals the vacancy's energy was 0.3 eV from the measured one on average and up to 1.1 eV off, and five vacancies other than O's in compounds with a gap were 0.2 to 1.1 eV too low; no alloy or metallic compound was checked, and of magnetic compounds only two oxides, whose O vacancies were 0.3 and 0.9 eV too high."}, "notes": ["It is in a supercell of 72 atoms that repeats every 10.4 Å.", "In the compound the chemical potential of Sn is at most its element's, and wherever it is lower, the vacancy costs less by as much.", "Only the neutral defect was calculated, though in a crystal with a gap a charged one may cost less.", "The values leave out spin–orbit coupling.", "The remaining notes are on the crystal's structure and ground state.", "The gap in r²SCAN is typically 20 to 30% too narrow, by our tests."], "caution": "Some of these results are doubtful; see the notes after them.", "structure": {"cell": {"a": 17.168, "b": 4.892, "c": 5.586, "beta": 91.4}, "sites": [["Sn", "4e", 0, 0.2273, 0.25], ["Nb", "8f", 0.1699, 0.2407, 0.6749], ["O", "8f", 0.0729, 0.0804, 0.5931], ["O", "8f", 0.1435, 0.4605, 0.9267], ["O", "8f", 0.2192, 0.0607, 0.3508]], "relaxed_in": "r²SCAN", "starting_structure": "a measured one from the Crystallography Open Database"}, "values": {"formation_energy_with_its_atom_put_in_its_element_eV": 3.49, "element_as": "grey Sn (space group Fd-3m)", "change_of_net_moment_muB": 0.0}, "ground_state": {"method": "r²SCAN", "program": "dft", "energy_above_hull_meV_per_atom": 0, "magnetic_order": "none"}, "notes_on_the_results": {"notes": ["With no atom moved, it would take 4.84 eV in a run without spin, and perhaps far less with spin. In the unrelaxed cell, electrons or holes crowd the bands, for which our own rough estimate has taken 0.57 eV off. Without such corrections, relaxing gains 1.93 eV.", "Relaxing moves the nearest atoms: 4 O by up to 0.31 Å outwards. One further Sn atom moves by 0.7 Å.", "The crystal's gap in r²SCAN is 1.93 eV, and the vacancy leaves 2.0 empty states in it, about 1.1 eV above the valence band.", "One O lies 6.9 Å away, about as far as the supercell reaches, yet its bond to one Nb, which is 6.3 Å from the defect, goes from 2.15 to 2.01 Å. So the distortion may be that of the defect and its copies together, and a lone one's may differ. A learned potential (PET-OMat) gave DFT its first guess, and found no other low minimum by pushing the atoms around this vacancy. From the undistorted crystal, DFT reached the same energy. Three further starting structures for DFT had a new bond between two of the vacancy's anions. Those gave no clearly lower form. Also relaxed: the same site from a starting structure with bonded anions, 2.04 eV higher (its largest move is O's 1.07 Å and its shortest new contact is O–O at 1.43 Å); the same site from a starting structure with bonded anions, 3.06 eV higher (its largest move is O's 1.45 Å and its shortest new contact is O–O at 1.38 Å); the same site from a starting structure with bonded anions, 3.24 eV higher (its largest move is O's 1.37 Å and its shortest new contact is O–O at 1.40 Å)."]}, "run_times": {"this_property": ["The learned potential PET-OMat, relaxations of a supercell with a vacancy (71 atoms, 1 defect position): 53 s on 16 vCPUs (Intel Xeon).", "r²SCAN relaxation in a fixed cell, 6 runs (8 k-points): from 42 s (72 atoms, 8 steps) to 92 s (71 atoms, 16 steps) on 16 vCPUs, summing to 6.9 min.", "r²SCAN single point, 12 runs (71 atoms): from 24 s (8 k-points) to 1.7 min (3×3×3 k-mesh) on 16 vCPUs (AMD EPYC), summing to 9.1 min.", "r²SCAN single point, 2 runs (18 atoms): 11 s (32 k-points) and 29 s (108 k-points) on 4 vCPUs (AMD EPYC).", "Together these used 4.5 vCPU-hours.", "Its runs, timed or not, include those on the perfect crystal, but not any shared ones behind its element's energy."]}}